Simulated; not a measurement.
{"formula": "Ag3MoBr6Cl2", "space_group": "C2/m", "property": "magnetic ground state among collinear orders", "method": {"name": "r²SCAN+U+rVV10 (U = 2.7 eV on Mo)", "program": "dft", "known_error": "On oxides and halides with a U in our tests, it told rightly whether a magnet has a net moment or is an antiferromagnet in 158 of 184, missed measured ordered moments by 0.3 μB on average, and gave an order to 10 of 11 that really have none. Its competing phases and elements may have used any of our builds. Put on one zero, their energies agreed within 0.13 meV per atom in nine of ten, but about one magnetic run in fifty ended in another state."}, "notes": ["The moments are spins alone, and a site's is that within a sphere whose radius is about 0.4 of its atom's shortest bond. That holds only a third to three quarters of a 4d or 5d ion's spin.", "A label such as Ag1 counts that element's sites, in the structure's order.", "The polarisation is averaged over about 0.1 eV."], "caution": "Some of these results are doubtful; see the notes after them.", "values": {"magnetic_order": "ferromagnetic", "kind_of_order_is_decided_in_this_method": true, "net_moment_μB_per_formula_unit": 1.39, "magnetisation_T": 0.052, "site_moments_μB": {"Ag1": -0.13, "Ag2": -0.19, "Mo": 2.23, "Br1": -0.1, "Br2": -0.08, "Cl": -0.15}, "spin_polarisation_at_fermi_level_percent": 50, "list_of_orders": [{"order": "parallel spins", "energy_meV_per_magnetic_atom": 0}, {"order": "spins opposed in all of the Mo–Mo pairs at 6.16 Å and none at 7.74 Å", "energy_meV_per_magnetic_atom": 23}, {"order": "spins opposed in none of the Mo–Mo pairs at 6.16 Å and all at 7.74 Å", "energy_meV_per_magnetic_atom": 45}, {"order": "spins opposed in all of the Mo–Mo pairs at 6.16 Å and half at 7.74 Å", "energy_meV_per_magnetic_atom": 54}]}, "structure": {"cell": {"a": 13.482, "b": 7.608, "c": 6.158, "beta": 99.06}, "sites": [["Ag", "2a", 0, 0, 0], ["Ag", "4f", 0.25, 0.25, 0.5], ["Mo", "2d", 0, 0.5, 0.5], ["Br", "4i", 0.363, 0, 0.7535], ["Br", "8j", 0.0957, 0.2543, 0.7471], ["Cl", "4i", 0.1614, 0, 0.261]], "relaxed_in": "r²SCAN+U+rVV10 (U = 2.7 eV on Mo)", "starting_structure": "a calculated one from the Alexandria database"}, "ground_state": {"method": "r²SCAN+U+rVV10", "program": "dft", "energy_above_hull_meV_per_atom": 69}, "notes_on_the_results": {"notes": ["By their coarse meshes of k-points, the list's energies can be several meV off.", "This is the lowest state found from 19 collinear starts. The list's distances and energies, per Mo, are from rougher runs with fewer k-points, on the structure relaxed from parallel spins. With the two compared states relaxed and with the full k-points, the best other state lies 16.7 meV per Mo higher. The list leaves out further states, from +55 up.", "The electrons with a U may settle in several states, and this is the lowest that a search found in this cell.", "It isn't a half-metal: the minority spin has a gap of 2.98 eV, but the Fermi level lies 0.22 eV below it.", "The crystal comes out as a metal with its U, which suits insulators: a U favours moments, and an order of charges or orbitals that would open a gap can be missed."]}}